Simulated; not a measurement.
{"formula": "La2Nd2O4Se3", "space_group": "Amm2", "property": "band gap", "method": {"name": "HSE06, without phonons or spin–orbit coupling", "program": "our DFT code", "known_error": "In our tests on six semiconductors with 4f electrons in the core, HSE06's gap was narrower than the measured one, mostly an edge of absorption, by 0.35 eV on average and by up to 0.6."}, "notes": ["HSE06's band edges were sought on its k-mesh, at points where the ground state's bands lie at or near their edges, and where its own levels pointed to a narrower gap. So a place that symmetry doesn't fix is usually taken from those bands, and is only rough.", "Real 4f levels can lie within the gap, and absorb light below it.", "Coordinates of k are in the reciprocal axes of the conventional cell.", "The remaining notes are on the crystal's structure and ground state.", "Nd is calculated as trivalent, with its 4f electrons held in the core, so their moment and levels are left out. Its PAW file is pslibrary's, regenerated with an added f projector that was set by agreement with VASP."], "structure": {"cell": {"a": 8.513, "b": 4.058, "c": 13.118}, "sites": [["La", "2a", 0, 0, 0], ["La", "2b", 0.5, 0, 0.0189], ["Nd", "4c", 0.2359, 0, 0.6844], ["O", "2a", 0, 0, 0.5879], ["O", "2b", 0.5, 0, 0.6178], ["O", "4c", 0.2439, 0, 0.0902], ["Se", "2a", 0, 0, 0.3078], ["Se", "4c", 0.3539, 0, 0.3537]], "relaxed_in": "r²SCAN", "starting_structure": "a calculated one from the Open Quantum Materials Database"}, "values": {"band_gap_eV": 2.16, "gap_type": "indirect", "valence_top_at": "near k = (0.5, 0.39, 0.93)", "conduction_bottom_at": "zone-boundary point k = (0.5, 0, 0)", "least_direct_gap_eV": 2.24, "least_direct_gap_at": "zone-boundary point k = (0.5, 0, 0)"}, "ground_state": {"method": "r²SCAN", "program": "our DFT code", "energy_above_hull_meV_per_atom": 1, "band_gap_eV": 1.76, "magnetic_order_without_4f_moments": "none"}, "run_times": {"this_property": ["Our DFT code, HSE06 single point with band energies (11 atoms, 48 k-points, bands at 2 k-points): 53 s on 16 vCPUs (AMD EPYC)."]}}